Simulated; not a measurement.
{"formula": "BaLuCuTe2Se", "space_group": "Cmcm", "property": "effective masses", "method": {"name": "r²SCAN+rVV10 without spin–orbit coupling or phonons, as the bare bands' conductivity masses, averaged over each edge's carriers at 300 K", "program": "The DFT code and BoltzTraP2 26.3.1", "known_error": "In our tests against HSE06 with spin–orbit coupling, r²SCAN's mean masses were 8% off for the electrons of 12 semiconductors and 13% off for the holes of nine, which were mostly too light."}, "notes": ["A carrier's mass is the harmonic mean over directions.", "The distance to the next band is the least at one k-point, among the states within 0.1 eV of the edge.", "Spin–orbit coupling on its heavy atoms can change the masses markedly.", "Coordinates of k are in the reciprocal axes of the conventional cell.", "The remaining notes are on the crystal's structure and ground state.", "r²SCAN+rVV10 puts Cu's and Ag's filled d levels too high, so such a compound's gap is typically 0.6 to 1.1 eV too narrow, and can close.", "With spin–orbit coupling a gap in r²SCAN+rVV10 is usually too narrow, so it needn't be nearer the real one than the gap without."], "structure": {"cell": {"a": 4.284, "b": 14.624, "c": 10.709}, "sites": [["Ba", "4c", 0, 0.2677, 0.25], ["Lu", "4a", 0, 0, 0], ["Cu", "4c", 0, 0.5285, 0.25], ["Te", "8f", 0, 0.3618, 0.5574], ["Se", "4c", 0, 0.9386, 0.25]], "relaxed_in": "r²SCAN+rVV10", "starting_structure": "a calculated one from the Open Quantum Materials Database"}, "values": {"electron_mass_mₑ": 0.44, "electron_masses_by_direction_mₑ": {"along a": 0.26, "along b": 0.61, "along c": 0.74}, "electron_density_of_states_mass_mₑ": 0.48, "effective_density_of_conduction_states_at_300_K_per_cm3": 8.4e+18, "conduction_bottom_at": "zone-boundary point k = (0, 1, 0)", "distance_to_the_next_conduction_band_eV": 0.57, "hole_mass_mₑ": 0.51, "hole_masses_by_direction_mₑ": {"along a": 0.27, "along b": 0.73, "along c": 1.2}, "hole_density_of_states_mass_mₑ": 0.58, "effective_density_of_valence_states_at_300_K_per_cm3": 1.1e+19, "valence_top_at": "Γ", "distance_to_the_next_valence_band_eV": 0.05}, "ground_state": {"method": "r²SCAN+rVV10", "program": "dft", "energy_above_hull_meV_per_atom": 1, "magnetic_order": "none"}, "run_times": {"this_property": ["r²SCAN+rVV10 single point with band energies, 6 runs (12 atoms, 80 k-points): from 19 s (bands at 42 k-points) to 39 s (bands at 320 k-points) on 16 vCPUs (Intel Xeon), summing to 3.1 min.", "BoltzTraP2, band interpolation and Boltzmann transport (12 atoms, 6 bands, 545 irreducible k-points): 12 s on 4 vCPUs (AMD EPYC).", "Together these used 50 vCPU-minutes."]}}